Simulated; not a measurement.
{"formula": "Y4Ga5Ge2", "space_group": "P2/m", "property": "plasma frequency and Fermi velocity", "method": {"name": "r²SCAN", "program": "The DFT code and BoltzTraP2 26.3.1", "known_error": "In our tests on 28 metals, its plasma frequencies missed the measured ones by 13% in the median and were mostly too high, most of all in the magnets Fe and FeSn, at 1.7 and 2.6 times the measured."}, "notes": ["BoltzTraP2 interpolated the bands from 1776 irreducible k-points. The sums over the Fermi surface are at 300 K, without spin–orbit coupling. The plasma frequency is Drude's, unscreened. All electrons are taken to have one mean free path λ, which isn't calculated. Correlations that make electrons heavier are left out."], "values": {"plasma_frequency_eV": 3.82, "rms_fermi_velocity_1e5_m_per_s": 5.18, "resistivity_times_mean_free_path_1e-16_ohm_m2": 18.8, "lowest_plasma_frequency_eV": 3.58, "highest_plasma_frequency_eV": 4.12, "resistivity_times_mean_free_path_along_best_axis_1e-16_ohm_m2": 17.0, "resistivity_times_mean_free_path_along_worst_axis_1e-16_ohm_m2": 21.4}, "structure": {"cell": {"a": 6.951, "b": 4.267, "c": 7.964, "beta": 90.55}, "sites": [["Y", "2m", 0.2539, 0, 0.6106], ["Y", "2m", 0.2765, 0, 0.1336], ["Ga", "1b", 0, 0.5, 0], ["Ga", "2n", 0.0492, 0.5, 0.3404], ["Ga", "2n", 0.3699, 0.5, 0.882], ["Ge", "2n", 0.4134, 0.5, 0.3665]], "relaxed_in": "r²SCAN", "starting_structure": "a calculated one from the Alexandria database"}, "ground_state": {"method": "r²SCAN", "program": "dft", "energy_above_hull_meV_per_atom": 91, "magnetic_order": "none"}, "notes_on_the_results": {"notes": ["The plasma frequency is 4.12 eV at 24° from [101], 3.72 at 17° from [10−1] and 3.58 along b, with a root mean square of 3.82. On their own k-mesh, these sums have 0.45 states per eV and atom at the Fermi level.", "The resistivity times λ is 17.0 × 10⁻¹⁶ Ω m² at 20° from [101], 18.6 along b and 21.4 at 12° from [10−1], with a harmonic mean of 18.8."]}, "run_times": {"this_property": ["r²SCAN single point with band energies, 7 runs (11 atoms, 180 k-points): from 7 s (bands at 95 k-points) to 48 s (bands at 1,776 k-points) on 16 vCPUs (AMD EPYC), summing to 2.3 min.", "BoltzTraP2, band interpolation and Boltzmann transport, 4 runs (11 atoms): from 3 s (5 bands, 95 irreducible k-points) to 15 s (6 bands, 1,776 irreducible k-points) on 4 vCPUs (Intel Xeon), summing to 28 s.", "Together these used 39 vCPU-minutes."]}}